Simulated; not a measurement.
{"formula": "Mg4CdS5", "space_group": "I-4m2", "property": "point defect", "of": {"defect": "interstitial Mg"}, "method": {"name": "r²SCAN supercell at one k-point, searched from several starting structures in PBEsol, corrected for its size, and set against HSE06's band edges", "program": "VASP 6.6.1, with our DFT code for the band edges and the permittivity, and pydefect 0.10.1 for the correction", "known_error": "This sort of defect wasn't checked systematically, but donors' levels deeper than 0.1 eV were 0.4 eV from measured ones on average, and anion vacancies' 0.6 eV; formation energies were 0.5 eV off for Schottky and Frenkel pairs, nearly all in halides, and a like calculation of neutral oxygen vacancies was 0.8 eV off."}, "notes": ["Charges from +2 to 0 were calculated, in a supercell of 90 atoms whose images lie 12.1 Å apart. There, at one mean-value k-point, away from Γ, VASP relaxed six defect structures with PBEsol, and then, with r²SCAN, the best at each charge that the defect held. A relaxation stops, often at its first step in the second functional, once it is predicted to gain under 4 meV more in the first or 8 meV in the second, and that gain is counted. One that runs out of steps may have up to 50 meV left. The size correction (after Kumagai and Oba) uses a static permittivity of 6.7 to 6.8 by axis.", "Only its likeliest places were calculated, so a lower one may have been missed. Only the nearest neighbours are listed, so longer bonds may be left out. HSE06 often makes so wide a gap too narrow, by a few tenths of an eV or, in the widest, by over 2 eV, so levels may lie further from one edge or both than is given, and one just inside the true gap may be missed. The edges' error also passes into the formation energies of charged states, and of those with a shallow or localised carrier.", "The remaining notes are on the crystal's structure and ground state.", "The gap in r²SCAN is typically 20 to 30% too narrow, by our tests."], "caution": "Some of these results are doubtful; see the notes after them.", "values": {"host_band_gap_eV": 3.74, "stable_charges": [2, 1], "further_charges_may_be_stable": true, "transition_levels": [{"charges": "+2/+1", "above_valence_band_eV": null, "below_conduction_band_eV": null}], "formation_energy_with_fermi_level_at_valence_band_top_eV": {"+2": -2.32, "+1": null}, "formation_energy_with_fermi_level_in_mid_gap_eV": 1.42, "growth_for_these_energies": {"favours_the_defect": "most", "chemical_potentials_from_elements_at_0_K_eV": {"Mg": -1.74}, "in_equilibrium_with": ["the phases into which the crystal would decompose, in its place", "elemental Cd", "solid CdS from the Materials Project", "solid MgS from the Materials Project"]}, "opposite_growth": {"chemical_potentials_from_elements_at_0_K_eV": {"Mg": -3.35}, "in_equilibrium_with": ["the phases into which the crystal would decompose, in its place", "elemental S", "solid MgS from the Materials Project"], "adds_to_formation_energy_eV": 1.62}, "unpaired_electrons": {"+2": 0, "+1": 1}}, "structure": {"cell": {"a": 4.037, "c": 28.479}, "sites": [["Mg", "4e", 0, 0, 0.2009], ["Mg", "4e", 0, 0, 0.3974], ["Cd", "2a", 0, 0, 0], ["S", "2c", 0, 0.5, 0.25], ["S", "4f", 0, 0.5, 0.054], ["S", "4f", 0, 0.5, 0.6518]], "relaxed_in": "r²SCAN", "starting_structure": "a calculated one, made by putting other elements into a structure from the Materials Project or the Crystallography Open Database and relaxing it with the learned potential PET-OMat"}, "ground_state": {"method": "r²SCAN", "program": "our DFT code", "energy_above_hull_meV_per_atom": 27, "magnetic_order": "none"}, "notes_on_the_results": {"notes": ["Aligned by the mean electrostatic potential, HSE06's valence-band top lies 0.43 eV below r²SCAN's, and its conduction-band bottom 0.06 eV above r²SCAN's, whose gap is 3.25 eV with the supercell's settings. Unless it is said below, a deep level stays put while those edges move, so its depth changes by that edge's shift.", "It isn't known whether the defect can turn negative.", "At a charge of +2, it has 4 S at 2.42 Å. At a charge of +1 the defect has the localised electron. 36% of its orbital is on one Cd, with 49% in all on four S nearby. The Cd's 4 bonds to S, of 2.46 to 2.67 Å, lengthen by between 0.08 and 0.30 Å.", "These energies put the crystal 27 meV per atom above its competing phases of other formulas, which is within the functional's error, so it is taken as level with them, which narrows the chemical potentials' range or fixes them. From its element at 0 K, whatever else that would form, it costs 1.73 eV less.", "The following capture's numbers are only for information, and aren't settled, since the energy of one of its two charges isn't. At a charge of +1 the defect can capture a hole from the valence-band top, which frees 2.74 eV. The atoms then move, by 4.4 amu^½ Å in mass-weighted distance, and give 1.07 eV to phonons, so the emission peaks at 1.67 eV. Of that relaxation, 0.15 eV is the correction for the cell's size, mostly for the ions' polarisation beyond it. The motion and its forces are only those within the cell. By the forces that set off that motion, the phonons' mean energy is 29 meV, and so the Huang–Rhys factor is 37. That makes the band 0.41 eV wide at half its height in the cold, and 0.58 eV at 300 K. The two states' parabolas cross 0.66 eV up, which is the classical barrier to capture without light. Any error in HSE06's gap passes into these energies.", "These further numbers aren't settled. A state at a charge of 0 isn't counted, since this method can't put a further, loosely held electron on the same footing as the trapped first one. If it is counted, then by r²SCAN's own states, at +2, +1 and 0, without the trapped one, (+1/0) lies 0.03 eV below the conduction-band bottom. A carrier in a wide orbital is counted from its band edge there, and moves with it from r²SCAN to HSE06. The energy of so spread an electron depends on the cell. At its one k-point, the perfect crystal's lowest empty level lies 0.44 eV above the conduction-band bottom.", "At a charge of +1 the electron is loosely trapped. In our tests such ones came out up to 1.1 eV deeper than in HSE06, so that charge's energy and levels aren't settled. Whether a charge more negative than +1 is stable isn't known, since that turns on an energy that this method can't give.", "These numbers aren't settled, and are only for information. With the Fermi level at the valence-band top, the formation energy came out at 0.42 eV at a charge of +1 and 4.07 eV or less at 0. A bound isn't a run's energy, but that of the next charge with a weakly bound carrier added. A localised carrier's energy is from an orbital of the distorted cell without it, and moves with its band edge from r²SCAN to HSE06. Counted from the valence-band top, the runs put the level (+2/+1) at 2.74 eV.", "With the Fermi level less than 1.16 eV above the valence-band top its energy is below zero, so it would form until it had pushed the Fermi level back.", "The remaining notes are on the crystal's structure and ground state.", "Another structure of this formula, one from Alexandria in space group P3m1, lies 6 meV per atom below the crystal."]}, "run_times": {"this_property": ["Our DFT code, r²SCAN single point (10 atoms, 49 k-points): 7 s on 4 vCPUs (AMD EPYC).", "Our DFT code, HSE06 single point (10 atoms, 25 k-points): 17 s on 16 vCPUs (AMD EPYC).", "Our DFT code, r²SCAN single point with band energies (10 atoms, 81 k-points, bands at 4 k-points): 8 s on 4 vCPUs (AMD EPYC).", "Our DFT code, r²SCAN DFPT Γ-point phonons, permittivity and Born charges with their ground state (10 atoms, 49 k-points, further k-points of its own for the field's response): 24 s on 16 vCPUs (AMD EPYC).", "pydefect, finite-size charge corrections, 9 runs: 3 to 8 s each on 4 vCPUs (AMD EPYC), summing to 36 s.", "Its runs, timed or not, include those on the perfect crystal, and any on an element, but not those behind its hull of competing phases."]}}